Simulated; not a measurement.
{"formula": "CaIn4SnSe8", "space_group": "R3m", "property": "electric field gradients and quadrupole couplings", "method": {"name": "r²SCAN+rVV10", "program": "dft", "known_error": "In our tests on 74 crystals, 83 quadrupole couplings of various elements lay typically 10% from the measured ones, and within 25% four times in five, though small ones can be far off."}, "notes": ["The gradients are for atoms at rest. Vzz is the tensor's principal value of largest size. A coupling is the size of eQVzz/h, for the isotope's tabulated quadrupole moment Q (Stone, IAEA, INDC(NDS)-0833, 2021). A site's number counts its element's sites in the structure's order.", "Spin–orbit coupling is left out, which can move the gradients at and beside In and Sn. In our tests it moved some heavy elements' by next to nothing, and Bi's in Bi₂Se₃ by over half."], "caution": "Some of these results are doubtful; see the notes after them.", "values": {"sites": {"Ca": {"Vzz_1e21_V_per_m2": -1.16, "asymmetry": 0.0, "isotope": "43Ca", "quadrupole_coupling_size_MHz": 1.15, "highest_NQR_line_MHz": 0.246}, "In1": {"Vzz_1e21_V_per_m2": 3.66, "asymmetry": 0.0, "Vzz_axis": "along c (towards a neighbouring Se)", "isotope": "115In", "quadrupole_coupling_size_MHz": 68.3, "highest_NQR_line_MHz": 11.4}, "In2": {"Vzz_1e21_V_per_m2": 2.2, "asymmetry": 0.19, "Vzz_axis": "at 78° to its shortest bond (to Se)", "isotope": "115In", "quadrupole_coupling_size_MHz": 41.1, "highest_NQR_line_MHz": 6.83}, "Sn": {"Vzz_1e21_V_per_m2": -3.19, "asymmetry": 0.0}, "Se1": {"Vzz_1e21_V_per_m2": 15.3, "asymmetry": 0.0}, "Se2": {"Vzz_1e21_V_per_m2": -11.6, "asymmetry": 0.0}, "Se3": {"Vzz_1e21_V_per_m2": 8.82, "asymmetry": 0.97}, "Se4": {"Vzz_1e21_V_per_m2": 18.2, "asymmetry": 0.59}}}, "structure": {"cell": {"a": 8.215, "c": 20.301}, "sites": [["Ca", "3a", 0, 0, 0], ["In", "3a", 0, 0, 0.2445], ["In", "9b", 0.1693, 0.8307, 0.4588], ["Sn", "3a", 0, 0, 0.6322], ["Se", "3a", 0, 0, 0.3828], ["Se", "3a", 0, 0, 0.8639], ["Se", "9b", 0.1554, 0.8446, 0.7192], ["Se", "9b", 0.1758, 0.8242, 0.2031]], "relaxed_in": "r²SCAN+rVV10", "starting_structure": "a calculated one from the Alexandria database"}, "ground_state": {"method": "r²SCAN+rVV10", "program": "dft", "energy_above_hull_meV_per_atom": 104, "magnetic_order": "none"}, "notes_on_the_results": {"notes": ["By Löwdin's projections, In1's p orbital along the axis of Vzz holds 0.51 electrons, and the two across it 0.50 each on average; In2's p orbital along the axis of Vzz holds 0.52 electrons, and the two across it 0.53 each on average. These counts move charge from anions to cations, so they compare only between sites with like neighbours, and to about 0.03 electron. In our tests an imbalance of under 0.2 electron followed the gradient poorly.", "At Ca, Sn, Se1, Se2, Se3 and Se4, a coarser mesh of k-points may change the gradient by up to a quarter, or by 0.04 × 10²¹ V/m² where it is small.", "Where the asymmetry is near 1, Vzz's sign and axis say little."]}, "run_times": {"this_property": ["r²SCAN+rVV10 single point with electric field gradients, 2 runs (14 atoms): 21 s (6×6×6 k-mesh) and 36 s (8×8×8 k-mesh) on 16 vCPUs (AMD EPYC).", "r²SCAN+rVV10 single point (14 atoms, 6×6×6 k-mesh): 36 s on 16 vCPUs (AMD EPYC).", "Together these used 25 vCPU-minutes."]}}